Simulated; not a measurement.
{"formula": "Tl3MnCl5", "space_group": "I4/mcm", "property": "relaxed structure and formation energy", "method": {"name": "r²SCAN+U+rVV10 (U = 1.7 eV on Mn)", "program": "our DFT code", "known_error": "On oxides and halides with a U in our tests, it missed measured formation enthalpies by 0.03 eV per atom and volumes by 2% on average. Its competing phases and elements may have used any of our builds. Put on one zero, their energies agreed within 0.13 meV per atom in nine of ten, but about one magnetic run in fifty ended in another state."}, "notes": ["A learned potential took the relaxation's first steps, and DFT finished it. No distortion of lower symmetry was looked for, except any that an order of spins or orbitals brings, so the crystal may be unstable against one.", "The values with spin–orbit coupling rest on a further run, with no atom moved and the spins started along c. All the others leave it out. In our tests on six compounds, our DFT code and VASP differed by 0.01 eV per atom on average in the coupling's effect on the formation energy.", "The hull is built from a list of measured and predicted phases of these elements, in the same method. Most of those were relaxed by a learned potential and then loosely by DFT, which in a few left the potential's cell as it was.", "The energies of the metals with a U, and of O₂, F₂ and Cl₂, each have a shift that is fitted to measured formation enthalpies.", "A label such as Tl1 counts that element's sites, in the structure's order.", "The formation energy is relative to hcp Tl, Mn's fitted energy and Cl₂'s fitted energy.", "Our list of phases has no other structure of this formula, so none was compared.", "In our tests on five chlorides and bromides, the gap in r²SCAN with a U was up to 1.5 eV too narrow.", "With spin–orbit coupling a gap in r²SCAN+U+rVV10 is usually too narrow, so it needn't be nearer the real one than the gap without.", "r²SCAN+U+rVV10 can choose the wrong magnetic order, or give one to a crystal that really has none."], "values": {"formation_energy_eV_per_atom": -1.311, "energy_above_hull_meV_per_atom": 27, "band_gap_eV": 3.42, "gap_is_direct": true, "least_direct_gap_eV": 3.42, "density_g_per_cm3": 5.63, "volume_Å3_per_atom": 27.71, "magnetic_order": "antiferromagnetic", "kind_of_order_is_decided_in_this_method": true, "net_moment_μB_per_formula_unit": 0.0, "formation_energy_with_spin_orbit_eV_per_atom": -1.249, "band_gap_with_spin_orbit_eV": 3.16, "dimensions_of_bonding": 3, "is_polar": false, "nearest_neighbours_Å": {"Mn–Cl": 2.36, "Tl–Cl": 3.1}, "neighbours": {"Tl1": "10 Cl (8 at 3.39 and 2 at 3.73 Å)", "Tl2": "8 Cl (2 at 3.10, 2 at 3.13 and 4 at 3.44 Å) and 1 Tl at 3.56 Å", "Mn": "4 Cl at 2.36 Å [MnCl₄ tetrahedron, angles 104 to 112°]", "Cl1": "6 Tl (4 at 3.10 and 2 at 3.73 Å)", "Cl2": "1 Mn at 2.36 Å and 5 Tl (1 at 3.13, 2 at 3.39 and 2 at 3.44 Å)"}, "lowest_mixture_of_other_formulas": [{"formula": "TlMnCl3", "space_group": "Pnma", "share_of_atoms": 0.556, "formation_energy_eV_per_atom": -1.48, "structure_is_from": "the Materials Project"}, {"formula": "TlCl", "space_group": "Pm-3m", "share_of_atoms": 0.444, "formation_energy_eV_per_atom": -1.158, "structure_is_from": "the Materials Project"}], "energy_above_that_mixture_meV_per_atom": 27}, "structure": {"cell": {"a": 8.175, "c": 14.925}, "sites": [["Tl", "4a", 0, 0, 0.25], ["Tl", "8h", 0.1542, 0.6542, 0], ["Mn", "4b", 0, 0.5, 0.25], ["Cl", "4c", 0, 0, 0], ["Cl", "16l", 0.161, 0.661, 0.347]], "relaxed_in": "r²SCAN+U+rVV10 (U = 1.7 eV on Mn)", "before_relaxation": {"source": "a calculated one from the Alexandria database", "space_group": "I4/mcm", "cell": {"a": 8.531, "c": 14.94}, "sites": [["Tl", "4a", 0, 0, 0.25], ["Tl", "8h", 0.1641, 0.6641, 0], ["Mn", "4b", 0, 0.5, 0.25], ["Cl", "4c", 0, 0, 0], ["Cl", "16l", 0.1535, 0.6535, 0.3461]]}}, "notes_on_the_results": {"notes": ["Through its 10 Cl, Tl1 shares faces with 8 Tl, edges with 4 Tl and 4 Mn, and corners with 10 Tl. Through its 8 Cl, Tl2 shares faces with 9 Tl, edges with 2 Mn, and corners with 6 Tl and 2 Mn. Through its 4 Cl, Mn shares edges with 8 Tl, and corners with 4 Tl.", "The relaxed crystal is itself among the listed phases, one built by analogy with a form of Tl₃FeCl₅.", "Occupations of the d shells' natural orbitals, out of 1 for each spin, with U = 1.7 eV on Mn: Mn, majority 1.00 × 2, 0.99 × 3 and minority 0.08 × 2, 0.07, 0.04 × 2.", "The band gap is direct, at the zone-boundary point k = (0, 0, 1). Here k is in the reciprocal axes of the conventional cell."]}, "run_times": {"relaxation_and_ground_state": ["The learned potential PET-OMat, first guess at the structure, which DFT may not use (18 atoms): 10 s on 4 vCPUs (AMD EPYC).", "Our DFT code, r²SCAN+U+rVV10 single point, 4 runs (18 atoms, spin-polarised): from 13 s (16 k-points, light settings) to 34 s (16 k-points) on 4 vCPUs (Intel Xeon), summing to 92 s.", "Our DFT code, r²SCAN+U+rVV10 single point, 5 runs (36 atoms, spin-polarised, light settings): from 9 s (8 k-points) to 21 s (16 k-points) on 16 vCPUs (Intel Xeon), summing to 69 s.", "Our DFT code, r²SCAN+U+rVV10 relaxation, 3 runs (18 atoms, spin-polarised): from 8 s (16 k-points, 7 steps) to 24 s (75 k-points, 2 steps) on 16 vCPUs, summing to 43 s.", "Our DFT code, r²SCAN+U+rVV10 single point with band energies, 3 runs (18 atoms, spin-polarised): from 11 s (75 k-points, bands at 11 k-points) to 63 s (75 k-points, bands at 38 k-points) on 16 vCPUs, summing to 91 s.", "Our DFT code, r²SCAN+U+rVV10+SOC single point with band energies, 2 runs (18 atoms, 16 k-points): 31 s (bands at 9 k-points) and 52 s (with a search for the band edges over many further k-points) on 16 vCPUs (Intel Xeon).", "Together these used 83 vCPU-minutes."]}}